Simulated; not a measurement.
{"formula": "Y5AlSn2", "space_group": "I4/mcm", "property": "electric field gradients and quadrupole couplings", "method": {"name": "r²SCAN", "program": "dft", "known_error": "These runs use the DFT code's usual PAW data, as the ground state did."}, "notes": ["The gradients are for atoms at rest. Vzz is the tensor's principal value of largest size. A coupling is the size of eQVzz/h, for the isotope's tabulated quadrupole moment Q (Stone, IAEA, INDC(NDS)-0833, 2021). A site's number counts its element's sites in the structure's order.", "Spin–orbit coupling is left out, which can move the gradients at and beside Sn. In our tests it moved some heavy elements' by next to nothing, and Bi's in Bi₂Se₃ by over half.", "The gradients are those of the magnetic state, whose order, uneven filling of the orbitals or slight distortion can give a site a gradient or an asymmetry that the structure's symmetry forbids. Where it makes a site's atoms differ, the largest is given. An NQR line leaves out the hyperfine field of that order, which would split it."], "caution": "Some of these results are doubtful; see the notes after them.", "structure": {"cell": {"a": 8.053, "c": 14.057}, "sites": [["Y", "4c", 0, 0, 0], ["Y", "16l", 0.1631, 0.6631, 0.1488], ["Al", "4a", 0, 0, 0.25], ["Sn", "8h", 0.3616, 0.8616, 0]], "relaxed_in": "r²SCAN", "starting_structure": "a guess, made by putting other elements into a known structure and scaling its cell"}, "values": {"sites": {"Y1": {"Vzz_1e21_V_per_m2": 7.89, "asymmetry": 0.0}, "Y2": {"Vzz_1e21_V_per_m2": 1.27, "asymmetry": 0.18}, "Al": {"Vzz_1e21_V_per_m2": -0.05, "asymmetry": 0.0, "Vzz_axis": "along c (towards a neighbouring Y)", "isotope": "27Al", "quadrupole_coupling_size_MHz": 0.171, "highest_NQR_line_MHz": 0.051}, "Sn": {"Vzz_1e21_V_per_m2": 10.9, "asymmetry": 0.75}}}, "ground_state": {"method": "r²SCAN", "program": "dft", "energy_above_hull_meV_per_atom": 97, "magnetic_order": "ferromagnetic", "kind_of_order_is_decided_in_this_method": false}, "notes_on_the_results": {"notes": ["At Y1, Y2 and Sn, a coarser mesh of k-points may change the gradient by up to a quarter, or by 0.04 × 10²¹ V/m² where it is small.", "The remaining notes are on the crystal's structure and ground state.", "The magnetic order is undecided, since a rougher run with opposed spins, which are slight within the atomic spheres, ended near or below parallel spins and wasn't followed up. DFT often gives a metal weak moments that the real one lacks, so this one's may not be real."]}, "run_times": {"this_property": ["r²SCAN single point with electric field gradients (16 atoms, 432 k-points, spin-polarised): 3.4 min on 16 vCPUs (Intel Xeon).", "r²SCAN single point with electric field gradients on a coarser k-mesh as a check (16 atoms, 200 k-points, spin-polarised): 6.0 min on 4 vCPUs (Intel Xeon).", "Together these used 78 vCPU-minutes."]}}